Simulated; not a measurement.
{"formula": "Y6InAl", "space_group": "P4/mmm", "property": "magnetic ground state among collinear orders", "method": {"name": "r²SCAN", "program": "dft", "known_error": "On metals with no moment on V to Ni or in an f shell in our tests, it told rightly whether a magnet has a net moment or is an antiferromagnet in 4 of 7, gave moments to 7 of 18 that have no magnetic order, and made weak magnets' moments several times too large. Its competing phases and elements may have used any of our builds. Put on one zero, their energies agreed within 0.13 meV per atom in nine of ten, but about one magnetic run in fifty ended in another state."}, "notes": ["The moments are spins alone, and a site's is that within a sphere whose radius is about 0.4 of its atom's shortest bond.", "A label such as Y1 counts that element's sites, in the structure's order.", "The polarisation is averaged over about 0.1 eV.", "r²SCAN can give a metal moments that are too large, or that the real one lacks, and can choose the wrong order."], "caution": "Some of these results are doubtful; see the notes after them.", "values": {"magnetic_order": "ferromagnetic", "kind_of_order_is_decided_in_this_method": true, "net_moment_μB_per_formula_unit": 3.23, "magnetisation_T": 0.17, "site_moments_μB": {"Y1": 0.38, "Y2": 0.36, "Y3": 0.36, "In": -0.08, "Al": -0.07}, "spin_polarisation_at_fermi_level_percent": 41, "list_of_orders": [{"order": "parallel spins", "energy_meV_per_magnetic_atom": 0}, {"order": "spins opposed in all of the Y1–Y2 pairs at 4.84 Å (0.4 μB on only 1/3 of the Y)", "energy_meV_per_magnetic_atom": 8.9}, {"order": "no moments", "energy_meV_per_magnetic_atom": 26}]}, "structure": {"cell": {"a": 4.837, "c": 9.67}, "sites": [["Y", "1a", 0, 0, 0], ["Y", "1b", 0, 0, 0.5], ["Y", "4i", 0, 0.5, 0.2547], ["In", "1c", 0.5, 0.5, 0], ["Al", "1d", 0.5, 0.5, 0.5]], "relaxed_in": "r²SCAN", "starting_structure": "a calculated one from the Alexandria database"}, "ground_state": {"method": "r²SCAN", "program": "dft", "energy_above_hull_meV_per_atom": 54}, "notes_on_the_results": {"notes": ["By their coarse meshes of k-points, the list's energies can be several meV off.", "This is the lowest state found from 13 collinear starts. The list's distances and energies, per Y, are from rougher runs with fewer k-points, on the structure relaxed from parallel spins. With the two compared states relaxed and with the full k-points, the best other state lies 8.8 meV per Y higher."]}}